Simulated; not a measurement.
{"formula": "BaCu3F9", "space_group": "Amm2", "property": "electric field gradients and quadrupole couplings", "method": {"name": "r²SCAN", "program": "dft", "known_error": "In our tests on 74 crystals, none a known magnet or with a U, 83 quadrupole couplings lay typically 10% from the measured ones, but small ones can be far off, and in four salts with nearly degenerate d orbitals Fe's Mössbauer splittings were mostly 1.6 to 3 times too large."}, "notes": ["The gradients are for atoms at rest. Vzz is the tensor's principal value of largest size. A coupling is the size of eQVzz/h, for the isotope's tabulated quadrupole moment Q (Stone, IAEA, INDC(NDS)-0833, 2021). A site's number counts its element's sites in the structure's order.", "The gradients are those of the magnetic state, whose order, uneven filling of the orbitals or slight distortion can give a site a gradient or an asymmetry that the structure's symmetry forbids. Where it makes a site's atoms differ, the largest is given. An NQR line leaves out the hyperfine field of that order, which would split it.", "The remaining notes are on the crystal's structure and ground state.", "r²SCAN can choose the wrong magnetic order, or give one to a crystal that really has none."], "caution": "The crystal's structure or ground state is in some doubt; see the notes after the results.", "values": {"sites": {"Ba": {"Vzz_1e21_V_per_m2": 3.45, "asymmetry": 0.77, "isotope": "137Ba", "quadrupole_coupling_size_MHz": 19.7, "highest_NQR_line_MHz": 10.8}, "Cu1": {"Vzz_1e21_V_per_m2": 7.55, "asymmetry": 0.5, "Vzz_axis": "along a (towards a neighbouring F)", "isotope": "63Cu", "quadrupole_coupling_size_MHz": 40.1, "highest_NQR_line_MHz": 20.9}, "Cu2": {"Vzz_1e21_V_per_m2": -17.6, "asymmetry": 0.02, "Vzz_axis": "towards a neighbouring F", "isotope": "63Cu", "quadrupole_coupling_size_MHz": 93.7, "highest_NQR_line_MHz": 46.9}, "F1": {"Vzz_1e21_V_per_m2": 16.8, "asymmetry": 0.23}, "F2": {"Vzz_1e21_V_per_m2": 17.6, "asymmetry": 0.12}, "F3": {"Vzz_1e21_V_per_m2": 5.57, "asymmetry": 0.68}, "F4": {"Vzz_1e21_V_per_m2": 14.8, "asymmetry": 0.23}, "F5": {"Vzz_1e21_V_per_m2": 12.4, "asymmetry": 0.53}}}, "structure": {"cell": {"a": 3.815, "b": 13.177, "c": 7.104}, "sites": [["Ba", "2a", 0, 0, 0], ["Cu", "2b", 0.5, 0, 0.4287], ["Cu", "4e", 0.5, 0.2481, 0.6727], ["F", "2a", 0, 0, 0.4033], ["F", "4d", 0, 0.2422, 0.1737], ["F", "4e", 0.5, 0.0917, 0.2058], ["F", "4e", 0.5, 0.0978, 0.6214], ["F", "4e", 0.5, 0.198, 0.9224]], "relaxed_in": "r²SCAN", "starting_structure": "a calculated one from the Alexandria database"}, "ground_state": {"method": "r²SCAN", "program": "dft", "energy_above_hull_meV_per_atom": 99, "magnetic_order": "antiferromagnetic"}, "notes_on_the_results": {"notes": ["By Löwdin's projections, Cu1's d orbitals hold 8.98 electrons, and dxy + dx²−y² − (dxz + dyz)/2 − dz² is +0.16, with z along the axis of Vzz; Cu2's d orbitals hold 9.05 electrons, and dxy + dx²−y² − (dxz + dyz)/2 − dz² is −0.52, with z along the axis of Vzz. These counts move charge from anions to cations, so they compare only between sites with like neighbours, and to about 0.03 electron. A positive imbalance makes Vzz more positive, but uneven p orbitals, which aren't counted, often outweigh it.", "The remaining notes are on the crystal's structure and ground state.", "The crystal's relaxation began in space group P6/mmm with 13 atoms in the primitive cell, and didn't keep that symmetry.", "Against the structure on which the magnetic orders were first compared, the lowest one's relaxation strains the crystal by up to 5.3% and shifts atoms by up to 0.54 Å.", "Without a U, the gap in r²SCAN of a compound with moments on an open d shell can be several times too narrow."]}, "run_times": {"this_property": ["r²SCAN single point with electric field gradients (26 atoms, 135 k-points, spin-polarised): 47 s on 16 vCPUs (AMD EPYC).", "r²SCAN single point (26 atoms, 135 k-points, spin-polarised): 59 s on 16 vCPUs (AMD EPYC).", "Together these used 28 vCPU-minutes."]}}